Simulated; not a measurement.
{"formula": "Tl3ZnCl5", "space_group": "I4/mcm", "property": "band gap", "method": {"name": "HSE06, without phonons or spin–orbit coupling, but for the values that name the coupling", "program": "dft", "known_error": "In our tests on ten halides of Tl or Pb, HSE06 without spin–orbit coupling missed the measured gap by 0.3 eV on average, either way."}, "notes": ["The change that spin–orbit coupling makes to the gap is from HSE06 made self-consistent with it.", "In our tests on five halides of Tl or Pb, HSE06's gap with the coupling was 0.4 to 1.0 eV narrower than the measured one.", "Coordinates of k are in the reciprocal axes of the conventional cell."], "values": {"band_gap_eV": 4.06, "gap_type": "direct", "valence_top_at": "zone-boundary point k = (0, 0, 1)", "conduction_bottom_at": "zone-boundary point k = (0, 0, 1)", "least_direct_gap_eV": 4.06, "band_gap_with_spin_orbit_eV": 3.8, "least_direct_gap_with_spin_orbit_eV": 3.8}, "structure": {"cell": {"a": 8.251, "c": 14.375}, "sites": [["Tl", "4a", 0, 0, 0.25], ["Tl", "8h", 0.1561, 0.6561, 0], ["Zn", "4b", 0, 0.5, 0.25], ["Cl", "4c", 0, 0, 0], ["Cl", "16l", 0.1542, 0.6542, 0.3451]], "relaxed_in": "r²SCAN+rVV10", "starting_structure": "a calculated one from the Alexandria database"}, "ground_state": {"method": "r²SCAN+rVV10", "program": "dft", "energy_above_hull_meV_per_atom": 0, "band_gap_eV": 3.55, "band_gap_with_spin_orbit_eV": 3.29, "magnetic_order": "none"}, "run_times": {"this_property": ["HSE06 single point with band energies (18 atoms, 16 k-points, bands at 2 k-points): 12 s on 16 vCPUs (AMD EPYC).", "HSE06 single point (18 atoms, 2×2×2 k-mesh): 12 s on 16 vCPUs (Intel Xeon).", "HSE06+SOC single point (18 atoms, 2×2×2 k-mesh): 56 s on 16 vCPUs (Intel Xeon).", "Together these used 21 vCPU-minutes."]}}